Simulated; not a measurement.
{"formula": "MgAg6In5", "space_group": "C2/m", "property": "plasma frequency and Fermi velocity", "method": {"name": "r²SCAN", "program": "The DFT code and BoltzTraP2 26.3.1", "known_error": "In our tests on 28 metals, its plasma frequencies missed the measured ones by 13% in the median and were mostly too high, most of all in the magnets Fe and FeSn, at 1.7 and 2.6 times the measured."}, "notes": ["BoltzTraP2 interpolated the bands from 5338 irreducible k-points. The sums over the Fermi surface are at 300 K, without spin–orbit coupling. The plasma frequency is Drude's, unscreened. All electrons are taken to have one mean free path λ, which isn't calculated. Correlations that make electrons heavier are left out."], "structure": {"cell": {"a": 9.602, "b": 9.236, "c": 5.585, "beta": 102.14}, "sites": [["Mg", "2a", 0, 0, 0], ["Ag", "4i", 0.2483, 0, 0.7614], ["Ag", "8j", 0.2468, 0.1638, 0.2476], ["In", "2d", 0, 0.5, 0.5], ["In", "4g", 0, 0.3301, 0], ["In", "4h", 0, 0.1652, 0.5]], "relaxed_in": "r²SCAN", "starting_structure": "a calculated one from the Alexandria database"}, "values": {"plasma_frequency_eV": 7.27, "rms_fermi_velocity_1e5_m_per_s": 10.9, "resistivity_times_mean_free_path_1e-16_ohm_m2": 10.7, "lowest_plasma_frequency_eV": 6.38, "highest_plasma_frequency_eV": 7.87, "resistivity_times_mean_free_path_along_best_axis_1e-16_ohm_m2": 9.21, "resistivity_times_mean_free_path_along_worst_axis_1e-16_ohm_m2": 14.0}, "ground_state": {"method": "r²SCAN", "program": "dft", "energy_above_hull_meV_per_atom": 80, "magnetic_order": "none"}, "notes_on_the_results": {"notes": ["The plasma frequency is 7.87 eV at 2° from c, 7.47 along b and 6.38 at 2° from the normal to the bc plane, with a root mean square of 7.27. On their own k-mesh, these sums have 0.34 states per eV and atom at the Fermi level.", "The resistivity times λ is 9.21 × 10⁻¹⁶ Ω m² at 2° from c, 9.97 along b and 14.0 at 2° from the normal to the bc plane, with a harmonic mean of 10.7."]}, "run_times": {"this_property": ["r²SCAN single point with band energies, 15 runs (12 atoms, 196 k-points): from 12 s (bands at 97 k-points) to 67 s (bands at 890 k-points) on 16 vCPUs (Intel Xeon), summing to 11 min.", "BoltzTraP2, band interpolation and Boltzmann transport, 4 runs (12 atoms, 6 bands): from 11 s (275 irreducible k-points) to 36 s (1,944 irreducible k-points) on 4 vCPUs (AMD EPYC), summing to 76 s.", "BoltzTraP2, band interpolation and Boltzmann transport (12 atoms, 6 bands, 5,338 irreducible k-points): 78 s on 32 vCPUs (AMD EPYC).", "Together these used 3.6 vCPU-hours."]}}